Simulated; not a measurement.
{"formula": "DyCr4Al8", "space_group": "I4/mmm", "property": "Raman spectrum", "method": {"name": "harmonic modes at Γ, from force constants by displacements in r²SCAN", "program": "Our DFT code, with our own scripts for the modes and their symmetries", "known_error": "In our tests on 8 metals, half of 23 measured Raman lines were met within 2.1%, but three were 13 to 15% off."}, "notes": ["The lines' areas aren't calculated.", "Scattering by magnons is left out.", "The k-points can move a metal's low modes far: in our tests a denser mesh raised one by half in one metal, and made a large imaginary one real in another.", "Our tests of these vibrations against measurement had no crystal with a partly filled 4f shell in the core.", "The remaining notes are on the crystal's structure and ground state.", "Dy is calculated as trivalent, with its 4f electrons held in the core, so their moment and levels are left out. Its PAW file is pslibrary's, regenerated with an added f projector that was set by agreement with VASP.", "r²SCAN can give a metal moments that are too large, or that the real one lacks, and can choose the wrong order."], "caution": "Some of these results are doubtful; see the notes after them.", "structure": {"cell": {"a": 9.006, "c": 5.187}, "sites": [["Dy", "2a", 0, 0, 0], ["Cr", "8f", 0.25, 0.25, 0.25], ["Al", "8i", 0.3485, 0, 0], ["Al", "8j", 0.2747, 0.5, 0]], "relaxed_in": "r²SCAN", "starting_structure": "a calculated one from the Materials Project"}, "values": {"lines_allowed_by_symmetry": 8, "strongest_line_cm-1": null, "strongest_line_percent_of_area": null, "strongest_line_efficiency_1e-9_per_cm_per_sr": null, "total_efficiency_1e-9_per_cm_per_sr": null, "lines": [{"frequency_cm-1": 179, "symmetry": "B1g", "kinetic_energy_and_motion": "Al 100%"}, {"frequency_cm-1": 185, "symmetry": "Eg", "kinetic_energy_and_motion": "Al 100%"}, {"frequency_cm-1": 235, "symmetry": "A1g", "kinetic_energy_and_motion": "Al 100%"}, {"frequency_cm-1": 264, "symmetry": "B2g", "kinetic_energy_and_motion": "Al 100%"}, {"frequency_cm-1": 296, "symmetry": "Eg", "kinetic_energy_and_motion": "Al 100%"}, {"frequency_cm-1": 302, "symmetry": "B1g", "kinetic_energy_and_motion": "Al 100%"}, {"frequency_cm-1": 314, "symmetry": "A1g", "kinetic_energy_and_motion": "Al 100%"}, {"frequency_cm-1": 347, "symmetry": "B2g", "kinetic_energy_and_motion": "Al 100%"}], "optical_modes_by_where_symmetry_allows_them": {"Raman": "2A1g + 2B1g + 2B2g + 2Eg", "infrared": "4A2u + 7Eu", "neither Raman nor infrared": "A1u + 2A2g + 2B1u + 3B2u"}}, "ground_state": {"method": "r²SCAN", "program": "our DFT code", "energy_above_hull_meV_per_atom": 0, "magnetic_order_without_4f_moments": "antiferromagnetic"}, "notes_on_the_results": {"notes": ["In r²SCAN the crystal has no gap, so any laser would be in resonance.", "A separate calculation of its harmonic spectrum, by frozen waves, found no imaginary mode at its own wavevectors."]}, "run_times": {"this_property": ["Our DFT code, r²SCAN finite-difference Γ-point phonons with their ground state (26 atoms, 250 k-points, spin-polarised): 34 min on 16 vCPUs (Intel Xeon)."]}}